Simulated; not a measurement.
{"formula": "C10H22N4S2", "space_group": "P2_1/c", "property": "spin–orbit splittings at the band edges", "method": {"name": "r²SCAN with spin–orbit coupling", "program": "dft", "known_error": "In our tests on 11 semiconductors with no atom heavier than tellurium, r²SCAN's split-off energies were typically 5% under the measured ones (in Carrier and Wei, arXiv:cond-mat/0403409), while its gaps are usually too narrow, and its spin splittings have had only one test against measurement (Sakano et al., arXiv:1205.3005)."}, "notes": ["The bands, and so the gap, were made self-consistent with spin–orbit coupling, with no atom moved.", "The crystal has an inversion, which with time reversal keeps every level twofold, so no band's spins are split.", "Coordinates of k are in the reciprocal axes of the conventional cell.", "The remaining notes are on the crystal's structure and ground state.", "In a crystal of molecules, the gap in r²SCAN+rVV10 was typically 35 to 45% narrower than by G₀W₀ in our tests."], "structure": {"cell": {"a": 8.553, "b": 7.137, "c": 11.957, "beta": 104.68}, "sites": [["C", "4e", 0.0242, 0.0786, 0.0443], ["C", "4e", 0.0608, 0.237, 0.4934], ["C", "4e", 0.2219, 0.0537, 0.3895], ["C", "4e", 0.279, 0.5897, 0.233], ["C", "4e", 0.3565, 0.2853, 0.532], ["H", "4e", 0.0413, 0.695, 0.0771], ["H", "4e", 0.0748, 0.609, 0.4157], ["H", "4e", 0.0842, 0.1291, 0.5601], ["H", "4e", 0.1081, 0.0209, 0.3274], ["H", "4e", 0.1257, 0.0337, 0.1149], ["H", "4e", 0.1903, 0.1623, 0.8768], ["H", "4e", 0.2509, 0.5527, 0.9573], ["H", "4e", 0.3193, 0.064, 0.3463], ["H", "4e", 0.3482, 0.0729, 0.0632], ["H", "4e", 0.3732, 0.1868, 0.6036], ["H", "4e", 0.4569, 0.2254, 0.9917], ["N", "4e", 0.198, 0.0213, 0.7655], ["N", "4e", 0.2053, 0.2378, 0.444], ["S", "4e", 0.3856, 0.7423, 0.1839]], "relaxed_in": "r²SCAN+rVV10", "starting_structure": "a measured one from the Crystallography Open Database"}, "values": {"r²SCAN_gap_without_the_coupling_eV": 5.14, "r²SCAN_gap_with_the_coupling_eV": 5.14, "valence_top_at": "Γ", "conduction_bottom_at": "near k = (0.17, 0, 0.21)", "valence_spin_splitting_meV": 0, "valence_spin_splitting_coefficient_α_eV_Å": 0, "conduction_spin_splitting_meV": 0, "conduction_spin_splitting_coefficient_α_eV_Å": 0}, "ground_state": {"method": "r²SCAN+rVV10", "program": "dft", "energy_above_hull_meV_per_atom": 140, "magnetic_order": "none"}, "notes_on_the_results": {"notes": ["Without the coupling, neither edge is a threefold level that lies clear of the other bands, so no split-off energy is given."]}, "run_times": {"this_property": ["r²SCAN single point, 2 runs (76 atoms): 10 s (60 k-points) and 20 s (18 k-points) on 16 vCPUs.", "r²SCAN single point with band energies, 3 runs (76 atoms, 18 k-points): from 12 s (bands at 22 k-points) to 18 s (bands at 30 k-points) on 16 vCPUs, summing to 48 s.", "r²SCAN+SOC single point with band energies (76 atoms, 18 k-points, with a search for the band edges over many further k-points): 20 s on 16 vCPUs (AMD EPYC).", "Together these used 26 vCPU-minutes."]}}